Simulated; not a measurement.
{"formula": "Fr5PuO6", "space_group": "C2/m", "property": "magnetic ground state among collinear orders", "method": {"name": "r²SCAN+U (U = 1 eV on Pu)", "program": "dft", "known_error": "Our tests don't give its error for the magnetic order of a compound of Np or Pu, and it can choose the wrong order, or give one to a crystal that really has none."}, "notes": ["The moments are spins alone, and a site's is that within a sphere whose radius is about 0.4 of its atom's shortest bond.", "A label such as O1 counts that element's sites, in the structure's order.", "The values with spin–orbit coupling rest on a further run, with no atom moved and the spins started along c. All the others leave it out. A small change in an actinide's spin doesn't show that the coupling matters little.", "Nearly all the compounds of Fr from which the hull is built are copies of like elements' compounds, so a missing competing phase is likelier than usual.", "The moments on plutonium are the spins alone, without the orbital moment, which opposes the spin and is usually as large or larger. The real moments on plutonium, and their order, may be quite different, or they may vanish.", "With spin–orbit coupling a gap in r²SCAN+U is usually too narrow, so it needn't be nearer the real one than the gap without."], "caution": "Some of these results are doubtful; see the notes after them.", "structure": {"cell": {"a": 7.243, "b": 12.615, "c": 6.996, "beta": 109.49}, "sites": [["Fr", "2a", 0, 0, 0], ["Fr", "4g", 0, 0.3368, 0], ["Fr", "4h", 0, 0.1672, 0.5], ["Pu", "2d", 0, 0.5, 0.5], ["O", "4i", 0.3337, 0, 0.6869], ["O", "8j", 0.1724, 0.3879, 0.6761]], "relaxed_in": "r²SCAN+U (U = 1 eV on Pu)", "starting_structure": "a guess, made by putting other elements into another crystal's structure, with its cell estimated from like compounds, by learned potentials and a fit to DFT's volumes"}, "values": {"magnetic_order": "ferromagnetic", "kind_of_order_is_decided_in_this_method": false, "net_moment_μB_per_formula_unit": 1.0, "magnetisation_T": 0.039, "site_moments_μB": {"Pu": 1.31, "O1": -0.09, "O2": -0.09}, "with_spin_orbit": {"sizes_of_spin_moments_μB": {"Pu": 1.19}, "net_spin_moment_μB_per_formula_unit": 0.97}, "without_it_on_the_same_k_points": {"sizes_of_spin_moments_μB": {"Pu": 1.31}, "net_spin_moment_μB_per_formula_unit": 1.0}, "list_of_orders": [{"order": "spins opposed in none of the Pu–Pu pairs at 7.00 Å, all at 7.24 Å and half at 7.27 Å", "energy_meV_per_magnetic_atom": -0.1}, {"order": "spins opposed in all of the Pu–Pu pairs at 7.00 Å, none at 7.24 Å and none at 7.27 Å", "energy_meV_per_magnetic_atom": 0.0}, {"order": "spins opposed in none of the Pu–Pu pairs at 7.00 Å, none at 7.24 Å and all at 7.27 Å", "energy_meV_per_magnetic_atom": 0.0}, {"order": "parallel spins", "energy_meV_per_magnetic_atom": 0}]}, "ground_state": {"method": "r²SCAN+U", "program": "dft", "energy_above_hull_meV_per_atom": 0}, "notes_on_the_results": {"notes": ["By their coarse meshes of k-points, the list's energies can be several meV off.", "The lowest orders that were compared lie within 1 meV per magnetic atom of each other, so in this method the crystal would order only below about 10 K, if at all, unless other pairs of spins couple more strongly.", "The magnetic order is undecided, since the lowest states are too close to rank with confidence. One of them has opposed spins and no net moment, and the values are for another.", "This is the lowest state found from seven collinear starts. The list's distances and energies, per Pu, are from rougher runs with fewer k-points, on the structure relaxed from parallel spins. With the full k-points, and relaxed only where that promised a gain, the best other state lies within 0.1 meV per Pu of it. The list leaves out further states, from 0.0 up.", "The electrons with a U may settle in several states, and this is the lowest that a search found in this cell."]}}